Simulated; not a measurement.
{"stack_from_the_bottom_up": "Mo2N(001) | W(110)", "subject": "The electrical resistance and the adhesion of a clean, sharp join of two conductors, as at the floor of a via in a chip's wiring.", "series": ["Sharp joins with Mo2N(001) (what changes is the other conductor, and with it the match of the lattices)", "Sharp joins with W(110) (what changes is the other conductor, and with it the match of the lattices)"], "method": {"structure": "Plane-wave PAW r²SCAN in our DFT code, at 0 K, with a smooth cutoff centred on 510 eV and no spin–orbit coupling. The slab has 88 atoms and 56 Å², with vacuum beyond it and a dipole correction. Its crystals share one plane lattice, at which each bulk was relaxed along the normal. Each lead's outer planes keep that bulk's spacing, and the upper ones move as one block. The rest was relaxed with 14 k-points in the plane and 0.2 eV of Gaussian smearing, without spin.", "search": "The learned potentials PET-MAD-XS and PET-MAD proposed forms, in 405 relaxations and short anneals. Those varied each crystal's translation and twin, and the number of each lead's atoms at its face (by whole formula units), which come from or go to its bulk. 2 of 2 independent searches ended within 0.01 J/m² of PET-MAD's lowest. r²SCAN relaxed 6 forms, and the lowest that kept both leads' crystals whole is given, whose start PET-MAD had put 0.04 J/m² over its own. The faces, their terminations and orientation, and the repeat were chosen, and not searched. The interfaces were kept sharp, so mixing and reaction weren't tried.", "resistance": "Landauer transmission at zero bias between two semi-infinite perfect crystals, from plane-wave PAW DFT in our DFT code, in r²SCAN, PBEsol, LAK (the meta-GGA of Lebeda, Aschebrock and Kümmel) and PBEsol+SOC (with spin–orbit coupling), all on one structure. The junction's potential comes from a slab of 182 atoms, with about 15 Å or more of each crystal, k-points that span 38 Å or more, a Gaussian smearing of 0.1 eV and no search for lower electronic states. Each crystal's potential comes from a bulk run of its own. The plane waves fade out smoothly around 510 eV in r²SCAN, 480 eV in PBEsol, 570 eV in LAK and 480 eV in PBEsol+SOC. The conductance per area, G, is averaged over the electrons' energies at 300 K, with the atoms at rest, and is summed over 90 inequivalent k-points in r²SCAN, on a fixed mesh of 22×8. With G₁ and G₂ the perfect crystals' ballistic conductances, the specific resistance is 1/G − (1/G₁ + 1/G₂)/2, a formula that takes the arriving electrons' directions to be randomised. 1 fΩ m² is 10⁻¹⁵ Ω m².", "adhesion": "The work of adhesion parts two materials. A bare lead is left with a perfect, pure face, for which any atoms come from or go to its bulk. Each half keeps the stack's plane lattice, and was shaken and relaxed by r²SCAN, with no search for reconstructions. The energies are single points with 32 k-points and 0.15 eV of smearing, extrapolated to none, each with a search for lower electronic states, which tries other magnetic orders in r²SCAN only. PBEsol and RPBE use r²SCAN's structures, scaled evenly to their own mean volume of the two leads."}, "checks_and_errors": {"resistance": "This method missed its lab check. On sharp joins of 27 pairs of elemental metals, the main method differed from the resistances measured in cold, mostly sputtered multilayers by a factor of 1.8 on average, with 16 too high, and several off by over threefold. A magnet counted by a quarter of the sum of its two spins' resistances. Without the 4 pairs that mix most in those samples the mean factor was 1.6. Where two pairs' measurements differ by over 75%, it ordered them rightly 83% of the time. Through a layer of h-BN it was many orders of magnitude under the one measurement, whose transferred sheet may not have been in clean contact. We found no usable measurement for a conducting liner, a residue or a compound's join. As a second code, SIESTA with TBtrans repeated 88 of our smaller junctions in PBEsol, on the same structures and by the same formula. Of those, 53 had a liner or residue, and 81 were drawn at random. It gave no result on 2 more. It hadn't finished 2 more. Our DFT code's whole resistance differed from SIESTA's by a median 1.9%, and by at most 17%.", "adhesion": "Works of adhesion missed our lab check, on 12 similar pairs, nearly all with Cu. Clean cells at 0 K differed from the measurements, most of which were made hot, by 99% of their size on average (10 too high).", "our_tests_of_these_stacks": "In 12 stacks, longer leads with refined k-points moved the resistance by under 4%, but by 9% through graphene. In eight, denser k-points moved the work by under 1%. Relaxing 4 Å more of each lead moved the work by up to 3%, and the resistance by up to 4% in six joins and by 5, 9 and 21% through three crystalline films. In 12 joins drawn at random, a search of twice the effort from another seed found a form over 0.01 J/m² lower once, by 0.02 J/m². Another orientation can change both values far more. ", "limits": "A real join is often rough, mixed or contaminated. A small repeat has no widely spaced misfit dislocations, and fixes the crystals' orientation and strain."}, "layers_in_r²SCAN": {"lower Mo2N": {"crystal": "fcc metal with ordered N in half of its octahedral holes", "surface_cells": 3, "principal_strains_in_the_plane_percent": [2.7, -0.3], "strain_along_the_normal_percent": -1.2}, "upper W": {"crystal": "bcc", "surface_cells": 8, "principal_strains_in_the_plane_percent": [0.3, -2.5], "strain_along_the_normal_percent": 1.0, "least_angle_between_its_closest_rows_of_metal_atoms_and_those_of_the_crystal_below_deg": 8}, "atoms_added_to_the_lower_and_the_upper_lead's_perfect_face": [3, 0]}, "resistance": {"by_method": {"r²SCAN": {"specific_resistance_fOhm_m2": 2.44, "conductance_per_fOhm_m2": 0.2731, "perfect_crystal's_ballistic_conductance_per_fOhm_m2": {"lower Mo2N": 0.814, "upper W": 0.83}, "percent_of_channels_reflected": {"lower Mo2N": 66.4, "upper W": 67.1}, "percent_that_must_reflect_for_want_of_a_channel_at_the_same_wavevector_of_this_cell": {"lower Mo2N": 19.0, "upper W": 21.0}, "change_in_the_resistance_on_every_other_k_point_percent": 0.6}, "PBEsol": {"specific_resistance_fOhm_m2": 2.28, "conductance_per_fOhm_m2": 0.2907, "perfect_crystal's_ballistic_conductance_per_fOhm_m2": {"lower Mo2N": 0.822, "upper W": 0.914}, "percent_of_channels_reflected": {"lower Mo2N": 64.6, "upper W": 68.2}, "percent_that_must_reflect_for_want_of_a_channel_at_the_same_wavevector_of_this_cell": {"lower Mo2N": 14.0, "upper W": 23.0}, "change_in_the_resistance_on_every_other_k_point_percent": 0.5}, "LAK": {"specific_resistance_fOhm_m2": 2.63, "conductance_per_fOhm_m2": 0.2527, "perfect_crystal's_ballistic_conductance_per_fOhm_m2": {"lower Mo2N": 0.792, "upper W": 0.723}, "percent_of_channels_reflected": {"lower Mo2N": 68.1, "upper W": 65.0}, "percent_that_must_reflect_for_want_of_a_channel_at_the_same_wavevector_of_this_cell": {"lower Mo2N": 22.0, "upper W": 15.0}, "change_in_the_resistance_on_every_other_k_point_percent": 2.0}, "PBEsol+SOC": {"specific_resistance_fOhm_m2": 2.47, "conductance_per_fOhm_m2": 0.2679, "perfect_crystal's_ballistic_conductance_per_fOhm_m2": {"lower Mo2N": 0.808, "upper W": 0.781}, "percent_of_channels_reflected": {"lower Mo2N": 66.8, "upper W": 65.7}, "percent_that_must_reflect_for_want_of_a_channel_at_the_same_wavevector_of_this_cell": {"lower Mo2N": 22.0, "upper W": 19.0}, "change_in_the_resistance_on_every_other_k_point_percent": -1.1}}, "range_across_methods_as_percent_of_their_mean": 14.2, "what_it_adds_to_a_via_of_10_by_10_nm_in_r²SCAN_ohm": 24.4, "specific_resistance_if_the_join_scattered_every_electron_at_random_from_r²SCAN's_leads_fOhm_m2": 1.22}, "adhesion": {"lower Mo2N | upper W": {"work_of_adhesion_J_m2": {"r²SCAN": 4.05, "PBEsol": 4.16, "RPBE": 3.4}, "work_functions_of_the_parted_faces_in_r²SCAN_eV": {"lower half": 3.58, "upper half": 4.93}}}, "with_copper_for_comparison": {"Mo2N(001) | Cu(111)": {"specific_resistance_fOhm_m2": {"r²SCAN": 2.58, "PBEsol": 2.46, "LAK": 2.62}, "work_of_adhesion_J_m2": {"r²SCAN": 2.41, "PBEsol": 2.63, "RPBE": 1.76}}, "Cu(111) | W(110)": {"specific_resistance_fOhm_m2": {"r²SCAN": 3.02, "PBEsol": 2.52, "LAK": 4.1, "PBEsol+SOC": 2.96}, "work_of_adhesion_J_m2": {"r²SCAN": 3.84, "PBEsol": 4.06, "RPBE": 3.1}}}, "bonds_and_charges_in_r²SCAN": {"lower Mo2N | upper W": {"about": "The lower Mo2N's first layer here also takes in atoms from beneath its outermost ones, and the spacing counts from the mean height of them all.", "spacing_of_the_two_first_layers_A": 2.5, "their_ranges_of_heights_A": [1.48, 0.51], "pairs_of_the_two_materials": {"N-W": {"shortest_A": 2.1, "within_2.59_A": {"per_nm2": 3.6, "mean_A": 2.13}}, "Mo-W": {"shortest_A": 2.58, "within_3.48_A": {"per_nm2": 55.8, "mean_A": 2.99}}}, "atoms_at_the_interface": {"lower Mo2N": {"Mo": {"atoms": 8, "mean_bader_charge_e": 0.56, "mean_hirshfeld_moment_muB": 0.0}, "N": {"atoms": 4, "mean_bader_charge_e": -1.48, "mean_hirshfeld_moment_muB": 0.0}}, "upper W": {"W": {"atoms": 8, "mean_bader_charge_e": 0.05, "mean_hirshfeld_moment_muB": 0.0}}}}, "the leads' deeper relaxed planes": {"lower Mo2N": {"Mo": {"atoms": 12, "mean_bader_charge_e": 0.85, "mean_hirshfeld_moment_muB": 0.0}, "N": {"atoms": 6, "mean_bader_charge_e": -1.54, "mean_hirshfeld_moment_muB": 0.0}}, "upper W": {"W": {"atoms": 16, "mean_bader_charge_e": 0.01, "mean_hirshfeld_moment_muB": 0.0}}}, "net_bader_charge_e_per_nm2": {"lower Mo2N": -0.8, "upper W": 0.8}}, "notes": ["The nitride's face has taken one more formula unit and rebuilt, with some or all of its N beneath its outer metal plane. Both count as its first layer, so the two facing metal planes are 0.2 to 0.4 Å closer than the spacing that is given.", "In r²SCAN, PBEsol, LAK and PBEsol+SOC: a crystal's potential in the slab strays from its bulk's by over 0.15 eV somewhere, so the slab may be too short.", "r²SCAN found moments of up to 0.7 μB in the stack and 0.8 μB in the lower half, counting the slab's far faces. The other methods' single points lost them, so those moments may be an artefact of r²SCAN."], "structure": {"about": "The relaxed slab. Its first 18 atoms and its next 16 are perfect crystal, which the lower and the upper lead continue.", "cell_A": [[4.3681, 0.0, 0.0], [0.0, 12.7199, 0.0], [0.0, 0.0, 33.0]], "atoms_A": [["Mo", 2.184, 2.12, 8.709], ["Mo", 2.184, 6.36, 8.709], ["Mo", 2.184, 10.6, 8.709], ["N", 2.184, 4.24, 8.577], ["N", 2.184, 8.48, 8.577], ["N", 2.184, 0.0, 8.577], ["Mo", 0.0, 4.24, 8.467], ["Mo", 0.0, 8.48, 8.467], ["Mo", 0.0, 0.0, 8.467], ["Mo", 0.0, 2.12, 6.742], ["Mo", 0.0, 6.36, 6.742], ["Mo", 0.0, 10.6, 6.742], ["N", 2.184, 2.12, 6.631], ["N", 2.184, 6.36, 6.631], ["N", 2.184, 10.6, 6.631], ["Mo", 2.184, 4.24, 6.5], ["Mo", 2.184, 8.48, 6.5], ["Mo", 2.184, 0.0, 6.5], ["W", 4.308, 10.023, 24.159], ["W", 2.124, 11.613, 24.159], ["W", 4.308, 0.483, 24.159], ["W", 2.124, 2.073, 24.159], ["W", 4.308, 3.663, 24.159], ["W", 2.124, 5.253, 24.159], ["W", 4.308, 6.843, 24.159], ["W", 2.124, 8.433, 24.159], ["W", 4.308, 8.433, 26.422], ["W", 2.124, 10.023, 26.422], ["W", 4.308, 11.613, 26.422], ["W", 2.124, 0.483, 26.422], ["W", 4.308, 2.073, 26.422], ["W", 2.124, 3.663, 26.422], ["W", 4.308, 5.253, 26.422], ["W", 2.124, 6.843, 26.422], ["Mo", 4.33, 10.455, 14.669], ["Mo", 2.113, 2.017, 15.327], ["Mo", 4.129, 6.456, 14.605], ["N", 4.363, 8.46, 14.964], ["N", 1.316, 3.272, 13.949], ["N", 2.115, 6.805, 15.011], ["Mo", 4.358, 0.572, 15.425], ["Mo", 2.088, 4.827, 14.968], ["Mo", 2.125, 8.782, 14.891], ["Mo", 4.131, 12.665, 12.667], ["Mo", 0.175, 4.261, 12.669], ["Mo", 4.33, 8.492, 12.695], ["N", 4.26, 2.097, 12.283], ["N", 0.177, 6.373, 12.522], ["N", 4.343, 10.594, 12.498], ["Mo", 2.183, 2.097, 12.397], ["Mo", 2.289, 6.345, 12.564], ["Mo", 2.145, 10.561, 12.536], ["Mo", 2.126, 12.701, 10.697], ["Mo", 2.225, 4.298, 10.726], ["Mo", 2.189, 8.472, 10.753], ["N", 0.007, -0.002, 10.57], ["N", 4.334, 4.252, 10.576], ["N", 0.003, 8.482, 10.592], ["Mo", 4.361, 2.124, 10.315], ["Mo", 4.345, 6.364, 10.423], ["Mo", 0.002, 10.608, 10.414], ["W", 4.304, 2.063, 17.577], ["W", 2.094, 3.667, 17.506], ["W", 4.3, 5.259, 17.334], ["W", 2.129, 6.818, 17.161], ["W", 4.315, 8.453, 17.064], ["W", 2.129, 10.056, 17.227], ["W", 4.318, 11.59, 17.364], ["W", 2.146, 0.457, 17.517], ["W", 4.312, 0.453, 19.716], ["W", 2.122, 2.075, 19.735], ["W", 4.301, 3.696, 19.706], ["W", 2.123, 5.296, 19.619], ["W", 4.309, 6.878, 19.536], ["W", 2.124, 8.43, 19.498], ["W", 4.309, 9.989, 19.568], ["W", 2.124, 11.574, 19.645], ["W", 4.307, 11.59, 21.899], ["W", 2.124, 0.468, 21.923], ["W", 4.307, 2.075, 21.933], ["W", 2.122, 3.68, 21.92], ["W", 4.308, 5.275, 21.887], ["W", 2.124, 6.859, 21.862], ["W", 4.308, 8.429, 21.839], ["W", 2.124, 10.004, 21.874], ["N", 2.899, 0.773, 13.974], ["Mo", 2.136, 11.861, 14.988], ["Mo", 4.237, 3.503, 15.408]]}, "run_times": ["r²SCAN relaxation of a bulk crystal, in our DFT code, 2 runs (1 to 6 atoms): 4 to 15 s each on 8 vCPUs (AMD EPYC).", "r²SCAN relaxation of the bulk crystals on their common plane lattice, in our DFT code (6 atoms): 59 s on 16 vCPUs (AMD EPYC 9755).", "search for the stack's forms with the learned potentials PET-MAD-XS and PET-MAD, 2 runs (85 atoms): 368 to 760 s each on 16 vCPUs (AMD EPYC, Intel Xeon).", "r²SCAN relaxation of the stack, in our DFT code, 6 runs (84 to 88 atoms): 573 to 1,685 s each on 16 vCPUs (AMD EPYC, Intel Xeon).", "r²SCAN single point of a strained bulk crystal, in our DFT code, 2 runs (1 to 6 atoms): 73 to 174 s each on 16 vCPUs (Intel Xeon).", "r²SCAN single point, in our DFT code, in which at least one calculation stopped for want of memory: 1,627 s on 16 vCPUs (Intel Xeon).", "r²SCAN single point, in our DFT code (88 atoms): 10,992 s on 32 vCPUs (Intel Xeon).", "r²SCAN relaxation of one of the parted halves, in our DFT code, 2 runs (40 to 45 atoms): 88 to 89 s each on 16 vCPUs (Intel Xeon).", "r²SCAN single point, in our DFT code, 2 runs (40 to 45 atoms): 496 to 2,351 s each on 16 vCPUs (Intel Xeon).", "PBEsol relaxation of a bulk crystal, in our DFT code, 2 runs (1 to 6 atoms): 8 to 21 s each on 16 vCPUs (AMD EPYC, AMD EPYC 9755).", "PBEsol single point, in our DFT code, 2 runs (40 to 45 atoms): 194 to 216 s each on 16 vCPUs (Intel Xeon).", "RPBE relaxation of a bulk crystal, in our DFT code, 2 runs (1 to 6 atoms): 7 to 13 s each on 16 vCPUs (AMD EPYC).", "RPBE single point, in our DFT code, 2 runs (40 to 45 atoms): 249 to 1,256 s each on 16 vCPUs (Intel Xeon).", "PBEsol single point, in our DFT code (88 atoms): 1,124 s on 32 vCPUs (Intel Xeon).", "RPBE single point, in our DFT code (88 atoms): 5,250 s on 32 vCPUs (Intel Xeon).", "PBEsol single point of a strained bulk crystal, in our DFT code (6 atoms): 73 s on 16 vCPUs (Intel Xeon).", "RPBE single point of a strained bulk crystal, in our DFT code (6 atoms): 99 s on 16 vCPUs (Intel Xeon).", "r²SCAN transmission in our DFT code (182 atoms): 92 s on one H100.", "PBEsol transmission in our DFT code (182 atoms): 86 s on one H100.", "LAK transmission in our DFT code (182 atoms): 115 s on one H100.", "PBEsol+SOC transmission in our DFT code (182 atoms): 528 s on one H100."]}